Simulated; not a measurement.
{"formula": "PdAlTe4", "space_group": "C2/m", "property": "plasma frequency and Fermi velocity", "method": {"name": "r²SCAN+rVV10", "program": "The DFT code and BoltzTraP2 26.3.1", "known_error": "In our tests on 28 metals, its plasma frequencies missed the measured ones by 13% in the median and were mostly too high, most of all in the magnets Fe and FeSn, at 1.7 and 2.6 times the measured."}, "notes": ["BoltzTraP2 interpolated the bands from 1113 irreducible k-points. The sums over the Fermi surface are at 300 K, without spin–orbit coupling. The plasma frequency is Drude's, unscreened. All electrons are taken to have one mean free path λ, which isn't calculated. Correlations that make electrons heavier are left out."], "values": {"plasma_frequency_eV": 3.62, "rms_fermi_velocity_1e5_m_per_s": 5.5, "resistivity_times_mean_free_path_1e-16_ohm_m2": 22.2, "lowest_plasma_frequency_eV": 2.63, "highest_plasma_frequency_eV": 4.19, "resistivity_times_mean_free_path_along_best_axis_1e-16_ohm_m2": 17.8, "resistivity_times_mean_free_path_along_worst_axis_1e-16_ohm_m2": 36.4}, "structure": {"cell": {"a": 12.806, "b": 4.058, "c": 6.938, "beta": 120.79}, "sites": [["Pd", "2a", 0, 0, 0], ["Al", "2d", 0, 0.5, 0.5], ["Te", "4i", 0.1316, 0, 0.4505], ["Te", "4i", 0.3679, 0, 0.0366]], "relaxed_in": "r²SCAN+rVV10", "starting_structure": "a calculated one from the Alexandria database"}, "ground_state": {"method": "r²SCAN+rVV10", "program": "dft", "energy_above_hull_meV_per_atom": 59, "magnetic_order": "none"}, "notes_on_the_results": {"notes": ["The plasma frequency is 4.19 eV at 5° from a, 3.86 along b and 2.63 at 5° from the normal to the ab plane, with a root mean square of 3.62. On their own k-mesh, these sums have 0.43 states per eV and atom at the Fermi level.", "The resistivity times λ is 17.8 × 10⁻¹⁶ Ω m² at 7° from a, 19.4 along b and 36.4 at 7° from the normal to the ab plane, with a harmonic mean of 22.2."]}, "run_times": {"this_property": ["r²SCAN+rVV10 single point with band energies, 5 runs (6 atoms, 288 k-points): from 11 s (bands at 152 k-points) to 18 s (bands at 1,113 k-points) on 16 vCPUs (AMD EPYC), summing to 68 s.", "BoltzTraP2, band interpolation and Boltzmann transport, 3 runs (6 atoms, 4 bands): from 5 s (152 irreducible k-points) to 7 s (1,113 irreducible k-points) on 4 vCPUs (AMD EPYC), summing to 19 s.", "Together these used 19 vCPU-minutes."]}}